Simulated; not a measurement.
{"formula": "Ba2NiRhO6", "space_group": "Fm-3m", "property": "infrared spectrum", "method": {"name": "r²SCAN+U (U = 2.4 eV on Ni), from the harmonic vibrations at Γ and the Born charges, with those charges from Berry phases, and with the electronic permittivity in PBEsol+U (U = 6.2 eV on Ni and 3.5 eV on Rh)", "program": "dft", "known_error": "In our tests of r²SCAN on 200 measured infrared and Raman lines of 41 crystals, half of the frequencies were within 1.6% and nine in ten within 7%, soft ones worst, but no intensity was compared with a measurement; none of those tests was on a magnet."}, "notes": ["By symmetry, the optical modes are A1g + Eg + 2T2g, seen in Raman spectra alone; 4T1u, seen in infrared spectra alone; and T1g + T2u, seen in neither.", "Only a few kinds of bond are examined in naming a mode's motion, so it may also stretch others.", "The magnetic order has less symmetry than the atoms, and the modes are averaged over its domains, so any splitting that it causes is left out.", "The lines are at their harmonic, transverse frequencies. Stability away from Γ wasn't calculated. Intensities are areas, averaged over directions and for a mole of the formula as it's written. A relative one has the largest as 100, and is null where symmetry forbids the line. Only the main shares of the kinetic energy are given.", "The remaining notes are on the crystal's structure and ground state.", "r²SCAN+U can choose the wrong magnetic order, or give one to a crystal that really has none."], "caution": "The crystal's structure or ground state is in some doubt; see the notes after the results.", "structure": {"cell": {"a": 8.026}, "sites": [["Ba", "8c", 0.25, 0.25, 0.25], ["Ni", "4a", 0, 0, 0], ["Rh", "4b", 0.5, 0.5, 0.5], ["O", "24e", 0.2581, 0, 0]], "relaxed_in": "r²SCAN+U (U = 2.4 eV on Ni)", "starting_structure": "a calculated one from the Alexandria database"}, "values": {"infrared_active_lines": 4, "strongest_line_cm-1": null}, "ground_state": {"method": "r²SCAN+U", "program": "dft", "energy_above_hull_meV_per_atom": 19, "magnetic_order": "antiferromagnetic"}, "notes_on_the_results": {"notes": ["HSE06 gave no electronic permittivity. The response to a field didn't converge with the k-points of our usual mesh, and no finer one was run. So PBEsol stood in for HSE06, with a U of 6.2 eV on Ni and 3.5 eV on Rh. In our tests PBEsol+U's value was 8 to 34% above HSE06's in seven magnets, and 81% in one with a narrow gap, so it doesn't compare well with another crystal's in HSE06. In PBEsol+U the least direct gap is only 0.17 eV, under our limit of 0.3 eV, below which the response to a field may not be converged. So the spectrum's numbers are only as calculated, and none but the number of lines counts as a value.", "The Born charges, as means over directions and each element's atoms, are 2.83 for Ba, 3.21 for Ni, 6.25 for Rh and −2.52 for O. A line's dipole needn't follow from the mean Born charges, since their principal values run from −4.15 to −1.70 for O. A flat surface's strongest phonon polariton, at which the permittivity is −1, lies at 597 cm⁻¹.", "The remaining notes are on the crystal's structure and ground state.", "In its magnetic order, a distortion shifts atoms by up to 0.01 Å, which is averaged out in the structure that is given.", "The crystal has moments on Rh, which has no U, and in our tests on such compounds the gap in r²SCAN+U was typically a third of HSE06's.", "The ground state leaves out spin–orbit coupling, which is strong on Rh, and can change or remove the moments, and with them the order and any gap."]}, "run_times": {"this_property": ["r²SCAN+U finite-difference Γ-point phonons with their ground state (40 atoms, 100 k-points, spin-polarised): 18 min on 16 vCPUs (AMD EPYC).", "r²SCAN+U single point with Berry-phase polarisation, 21 runs (40 atoms, 147 k-points, spin-polarised): 29 s to 3.7 min each on 16 vCPUs (AMD EPYC), summing to 36 min.", "HSE06 single point (40 atoms, 16 k-points, spin-polarised): 77 s on 16 vCPUs (AMD EPYC).", "HSE06 DFPT permittivity and Born charges with their ground state (40 atoms, 16 k-points, spin-polarised): 53 min on 32 vCPUs (AMD EPYC).", "PBEsol+U single point, 4 runs (40 atoms, 16 k-points, spin-polarised): 19 to 44 s each on 4 vCPUs (AMD EPYC), summing to 2.1 min.", "PBEsol+U single point (40 atoms, 100 k-points, spin-polarised): 17 s on 16 vCPUs (AMD EPYC).", "PBEsol+U search for the lowest filling of the orbitals (40 atoms, 9 k-points, spin-polarised, light settings): 37 s on 4 vCPUs (AMD EPYC).", "PBEsol+U single point with band energies, 2 runs (40 atoms, 100 k-points, spin-polarised): 19 s (bands at 3 k-points) and 47 s (bands at 40 k-points) on 16 vCPUs (AMD EPYC).", "PBEsol+U DFPT permittivity and Born charges with their ground state (40 atoms, 100 k-points, 400-point k-mesh for the field's response in a reduced basis, spin-polarised): 18 min on 32 vCPUs (AMD EPYC).", "Together these used 53 vCPU-hours."]}}